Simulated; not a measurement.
{"formula": "La2Ni2Cu", "space_group": "P4/mbm", "property": "relaxed structure and formation energy", "method": {"name": "r²SCAN", "program": "dft", "known_error": "On alloys and other crystals with few anions or none in our tests, it missed measured formation enthalpies by 0.05 eV per atom and volumes by 1.5% on average. Its competing phases and elements may have used any of our builds. Put on one zero, their energies agreed within 0.13 meV per atom in nine of ten, but about one magnetic run in fifty ended in another state."}, "notes": ["A learned potential took the relaxation's first steps, and DFT finished it. No distortion of lower symmetry was looked for, except any that an order of spins or orbitals brings, so the crystal may be unstable against one.", "The hull is built from a list of measured and predicted phases of these elements, in the same method. Most of those were relaxed by a learned potential and then loosely by DFT, which in a few left the potential's cell as it was.", "In our tests the cohesive energies of 22 transition metals missed by 0.4 eV per atom on average, and a compound carries its elements' errors in proportion.", "The states at the Fermi level are averaged over about 0.1 eV.", "The formation energy is relative to double hcp La, ferromagnetic fcc Ni and fcc Cu."], "structure": {"cell": {"a": 7.318, "c": 3.837}, "sites": [["La", "4g", 0.1838, 0.6838, 0], ["Ni", "4h", 0.3822, 0.8822, 0.5], ["Cu", "2b", 0, 0, 0.5]], "relaxed_in": "r²SCAN", "before_relaxation": {"source": "a calculated one from the Alexandria database", "space_group": "P4/mbm", "cell": {"a": 7.354, "c": 3.861}, "sites": [["La", "4g", 0.1812, 0.6812, 0], ["Ni", "4h", 0.3799, 0.8799, 0.5], ["Cu", "2b", 0, 0, 0.5]]}}, "values": {"formation_energy_eV_per_atom": -0.173, "energy_above_hull_meV_per_atom": 74, "cohesive_energy_eV_per_atom": 4.39, "band_gap_eV": 0.0, "states_at_fermi_level_per_eV_per_atom": 0.78, "unenhanced_sommerfeld_coefficient_mJ_per_K2_per_mol_of_atoms": 1.85, "density_g_per_cm3": 7.41, "volume_Å3_per_atom": 20.55, "magnetic_order": "none", "dimensions_of_bonding": 3, "is_polar": false, "nearest_neighbours_Å": {"Ni–Ni": 2.44, "La–Ni": 2.81, "Ni–Cu": 2.93}, "neighbours": {"La": "6 Ni (2 at 2.81 and 4 at 2.96 Å), 4 Cu at 3.29 Å and 7 La (4 at 3.79, 1 at 3.80 and 2 at 3.84 Å)", "Ni": "1 Ni at 2.44 Å, 6 La (2 at 2.81 and 4 at 2.96 Å) and 2 Cu at 2.93 Å", "Cu": "4 Ni at 2.93 Å and 8 La at 3.29 Å [distorted cuboctahedron]"}, "shortest_distances_of_other_pairs_Å": {"Cu–Cu": 3.84}, "lowest_mixture_of_other_formulas": [{"formula": "LaNi", "space_group": "Cmcm", "share_of_atoms": 0.444, "formation_energy_eV_per_atom": -0.264, "structure_is_from": "the Materials Project"}, {"formula": "LaCu2", "space_group": "P6/mmm", "share_of_atoms": 0.3, "formation_energy_eV_per_atom": -0.195, "structure_is_from": "the Materials Project"}, {"formula": "La7Ni16", "space_group": "I-42m", "share_of_atoms": 0.256, "formation_energy_eV_per_atom": -0.278, "structure_is_from": "the Materials Project"}], "energy_above_that_mixture_meV_per_atom": 74}, "notes_on_the_results": {"notes": ["Another structure of this formula, one from Alexandria in space group Immm, lies 68 meV per atom below the crystal. That structure has a formation energy of −0.240 eV per atom and 19.6 Å³ per atom, and is listed with 5 atoms in its primitive cell. On its own mesh of k-points, that structure's gap is zero in r²SCAN.", "No lower state came from starting with parallel or opposed spins."]}, "run_times": {"relaxation_and_ground_state": ["The learned potential PET-OMat, first guess at the structure, which DFT may not use (10 atoms): 12 s on 4 vCPUs (AMD EPYC).", "r²SCAN single point, 14 runs (10 atoms): from 13 s (160 k-points, light settings) to 49 s (160 k-points, spin-polarised, light settings) on 4 vCPUs (Intel Xeon), summing to 6.6 min.", "r²SCAN single point, 3 runs (20 atoms, 96 k-points, spin-polarised, light settings): 24 to 26 s each on 16 vCPUs (Intel Xeon), summing to 75 s.", "r²SCAN relaxation (10 atoms, 180 k-points, 6 steps): 32 s on 4 vCPUs (Intel Xeon).", "r²SCAN relaxation (10 atoms, 448 k-points, 4 steps): 19 s on 16 vCPUs (Intel Xeon).", "r²SCAN single point with band energies (10 atoms, 216 k-points, bands at 128 k-points): 16 s on 16 vCPUs (Intel Xeon).", "Together these used 59 vCPU-minutes."]}}